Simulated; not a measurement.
{"formula": "As2Se3", "space_group": "P2_1/c", "property": "a dopant's or impurity's charge states, levels and formation energy", "of": {"defect": "Ca on As's site", "site": ["As", "4e", 0.3747, 0.1973, 0.7645]}, "series": ["Guests on As's site in As2Se3 (P2_1/c)", "Ca on As's site in different crystals"], "results": {"r²SCAN+rVV10": {"method": {"name": "r²SCAN+rVV10 supercell at one k-point, searched from several starting structures in PBEsol, corrected for its size, and set against HSE06's band edges, with the energies of the states that are stable or nearly so from a larger supercell of 120 atoms at four k-points", "program": "VASP 6.6.1 for the supercells and the alignment of the band edges, and our DFT code for the host's permittivities, gap in HSE06 and competing phases, with our own scripts for the search, the relaxations and the size correction", "known_error": "As it's run here, 23 levels of single acceptors were 0.20 eV from measured ones on average, or 48% of their mean depth, and mostly too deep. It gave no value for 1 more, which may be the harder ones. The tests of the method as it's run here weren't blind: the calculation, and our rules for which values count, were refined after results on those cases had been seen, though nothing was fitted to them. With earlier builds and no larger supercell, a blind test missed our pass mark on 15 acceptors, whose depths were 0.20 eV from measured ones on average (75% of the mean depth), and mostly too large. Formation energies were checked only for 8 interstitial 3d metals in Si, and were 0.43 eV (16%) from measured ones on average, and mostly too low.", "formation_energies": "They are VASP's, all raised by 0.01 eV, which is our DFT code's difference from it on single points at a charge of −1, each with its own elements. That is because VASP's PAW files here are lighter."}, "values": {"host_band_gap_in_HSE06_eV": 2.0, "stable_charges": [3, 1, -1], "further_charges_may_be_stable": true, "transition_levels": [{"charges": "+3/+1", "above_valence_band_eV": 0.05, "below_conduction_band_eV": 1.94}, {"charges": "+1/-1", "above_valence_band_eV": 0.76, "below_conduction_band_eV": 1.24}], "formation_energy_with_fermi_level_at_valence_band_top_eV": {"+3": 0.63, "+1": 0.74, "-1": 2.25}, "formation_energy_with_fermi_level_in_mid_gap_eV": 1.26, "growth_for_these_energies": {"favours_the_defect": "most", "chemical_potentials_from_elements_at_0_K_eV": {"Ca": -4.65, "As": -0.34}, "in_equilibrium_with": ["elemental Se", "solid CaSe from the Materials Project"]}}, "bader_charges": {"method": "Bader's partition of r²SCAN+rVV10's density in our DFT code, on VASP's structures and spins, in units of e. They are usually much smaller than formal charges.", "by_the_cell's_charge": {"+3": {"guest": 1.53, "atom_that_it_replaces": 0.55, "nearest_neighbours": [{"element": "As", "count": 1, "mean_charge": 0.44, "in_the_perfect_crystal": 0.53}, {"element": "Se", "count": 7, "mean_charge": -0.41, "in_the_perfect_crystal": -0.36}]}, "+1": {"guest": 1.5, "atom_that_it_replaces": 0.55, "nearest_neighbours": [{"element": "As", "count": 1, "mean_charge": 0.43, "in_the_perfect_crystal": 0.53}, {"element": "Se", "count": 8, "mean_charge": -0.43, "in_the_perfect_crystal": -0.36}]}, "−1": {"guest": 1.49, "atom_that_it_replaces": 0.55, "nearest_neighbours": [{"element": "As", "count": 1, "mean_charge": 0.41, "in_the_perfect_crystal": 0.53}, {"element": "Se", "count": 7, "mean_charge": -0.55, "in_the_perfect_crystal": -0.36}]}}}, "second_code": {"method": "Our DFT code repeated the stable states in r²SCAN+rVV10 as single points on VASP's structures and spins, with its own PAW files and its own energies of the elements. It then searched each for a lower electronic state, with the spin free and the atoms held. The structures, the band edges, any change in a larger supercell and any hydrogen-like estimate are taken from the first calculation, so those aren't checked.", "levels_above_valence_band": {"(+1/−1)": {"VASP_eV": 0.76, "dft_eV": 0.77, "difference_as_percent_of_the_gap": 0.5}}, "formation_energy_from_the_elements_in_mid_gap": {"VASP_eV": -3.06, "dft_eV": -3.05, "difference_as_percent": 0.5}, "search_by_charge": {"+3": "It found no state more than 0.05 eV lower.", "+1": "It found no state more than 0.05 eV lower.", "−1": "It found no state more than 0.05 eV lower."}}}, "HSE06": {"method": {"name": "HSE06 supercell at one k-point, with the atoms relaxed from where r²SCAN+rVV10 left them after a search in PBEsol, and corrected for its size, with r²SCAN+rVV10's changes of energy in a larger supercell of 120 atoms at four k-points", "program": "Our DFT code, after the semilocal runs in VASP 6.6.1, with our own scripts for the search, the relaxations and the size correction", "known_error": "As it's run here, 22 levels of single acceptors were 0.12 eV from measured ones on average, or 29% of their mean depth. It gave no value for 2 more, which may be the harder ones. The tests of the method as it's run here weren't blind: the calculation, and our rules for which values count, were refined after results on those cases had been seen, though nothing was fitted to them."}, "values": {"host_band_gap_eV": 2.04, "stable_charges": [3, 1, -1], "transition_levels": [{"charges": "+3/+1", "above_valence_band_eV": 0.11, "below_conduction_band_eV": 1.93}, {"charges": "+1/-1", "above_valence_band_eV": 0.91, "below_conduction_band_eV": 1.13}]}}, "DD-RSH-CAM": {"method": {"name": "DD-RSH-CAM supercell at one k-point, with the atoms relaxed from where r²SCAN+rVV10 left them after a search in PBEsol, and corrected for its size, with r²SCAN+rVV10's changes of energy in a larger supercell of 120 atoms at four k-points", "program": "Our DFT code, after the semilocal runs in VASP 6.6.1, with our own scripts for the search, the relaxations and the size correction", "known_error": "As it's run here, 20 levels of single acceptors were 0.53 eV from measured ones on average, or 122% of their mean depth, and mostly too deep. We count that as a miss. It gave no value for 4 more, which may be the harder ones. The tests of the method as it's run here weren't blind: the calculation, and our rules for which values count, were refined after results on those cases had been seen, though nothing was fitted to them."}, "values": {"host_band_gap_eV": 2.16, "stable_charges": [3, 1, -1], "transition_levels": [{"charges": "+3/+1", "above_valence_band_eV": 0.18, "below_conduction_band_eV": 1.98}, {"charges": "+1/-1", "above_valence_band_eV": 0.97, "below_conduction_band_eV": 1.19}]}}}, "formation_energy_from_the_elements_in_mid_gap": {"about": "The guest comes from its element at 0 K, and any atom that it replaces returns to its own, so no compound limits their chemical potentials. The Fermi level is in the middle of HSE06's gap, and each method has its own lowest charge there. The elements have r²SCAN's structures and magnetic orders in each method, but for weak moments and moves worth under 0.05 eV, and any change that r²SCAN found in a larger supercell is added in each. Unless it's noted otherwise, the r²SCAN and rev-vdW-DF2 values are VASP's, shifted by our DFT code's difference from it on single points in r²SCAN. The HSE06 value comes from the same code and supercells as its levels, with no dispersion forces. The rev-vdW-DF2 value comes from single points in VASP on r²SCAN's structures and spins, at each charge within 0.5 eV of the lowest in r²SCAN. HSE06's and rev-vdW-DF2's formation energies haven't been checked against measurements.", "r²SCAN+rVV10": {"program": "VASP, shifted towards our DFT code", "charge": -1, "energy_eV": -3.05}, "HSE06": {"program": "our DFT code", "charge": -1, "energy_eV": -2.74, "by_charge_with_fermi_level_at_valence_band_top_eV": {"+3": -3.75, "+1": -3.53, "−1": -1.72}}, "rev-vdW-DF2": {"program": "VASP, shifted towards our DFT code", "charge": -1, "energy_eV": -2.76}, "agreement": {"on_the_sign": "they agree", "spread_eV": 0.31}}, "explaining_quantities": {"about": "These are for the first supercell, and the charges that came out stable, except those whose energy is only an estimate. Each functional relaxes from the last one's structure, and stops once it's predicted to gain under 8 meV more (16 in r²SCAN, after its first step), so distances may be a few hundredths of an Å off its own minimum, or still the last one's. One k-point can split bonds that should be equal, by as much as 6% for a soft centre in a narrow gap, and so a splitting of that size doesn't show a real distortion. A guest's move off its site may be false too. Orbitals are Kohn–Sham ones at the supercell's one k-point, which misses the band edges, and count from that functional's own valence-band top with no correction for the cell's charge, so they aren't transition levels. The nearest atoms needn't all be bonded.", "host_band_edges_on_r²SCAN+rVV10's_structure_with_the_mean_potentials_aligned": {"r²SCAN+rVV10": {"valence_band_top_eV": 0.0, "conduction_band_bottom_eV": 1.48}, "HSE06": {"conduction_band_bottom_eV": 1.75}}, "host_static_permittivity_in_r²SCAN_principal_values": [7.4, 14.9], "r²SCAN+rVV10": {"moments_and_shares": "within VASP's atomic spheres", "nearest_atoms_of_the_replaced_atom_Å": {"Se": [2.41, 2.42, 2.44]}, "by_charge": {"+3": {"nearest_atoms_Å": {"Se": [2.92, 2.95, 3.02, 3.1, 3.15, 3.17, 3.18], "As": [3.46]}, "guest_off_its_site_Å": 1.48, "largest_move_of_a_host_atom_Å": 0.89, "the_cell's_moment_μB": 0, "highest_filled_orbital": {"eV": -0.11, "percent_on_the_guest": 0}, "lowest_empty_orbital": {"eV": 1.24, "percent_on_the_guest": 1}}, "+1": {"nearest_atoms_Å": {"Se": [2.93, 3.01, 3.03, 3.06, 3.1, 3.13, 3.18, 3.45], "As": [3.23]}, "guest_off_its_site_Å": 1.24, "largest_move_of_a_host_atom_Å": 0.88, "the_cell's_moment_μB": 0, "highest_filled_orbital": {"eV": -0.01, "percent_on_the_guest": 2}, "lowest_empty_orbital": {"eV": 1.51, "percent_on_the_guest": 1}}, "-1": {"nearest_atoms_Å": {"Se": [2.86, 2.91, 2.92, 2.99, 3.24, 3.31, 3.46], "As": [3.32]}, "guest_off_its_site_Å": 0.7, "the_cell's_moment_μB": 0, "highest_filled_orbital": {"eV": 0.2, "percent_on_the_guest": 2}, "lowest_empty_orbital": {"eV": 1.59, "percent_on_the_guest": 1}}}}, "HSE06": {"moments_and_shares": "Hirshfeld's and Voronoi's, in our DFT code", "nearest_atoms_of_the_replaced_atom_Å": {"Se": [2.4, 2.41, 2.43]}, "by_charge": {"+3": {"nearest_atoms_Å": {"Se": [2.91, 2.95, 3.05, 3.07, 3.16, 3.16, 3.18], "As": [3.49]}, "guest_off_its_site_Å": 1.49, "largest_move_of_a_host_atom_Å": 0.96, "the_cell's_moment_μB": 0, "highest_filled_orbital": {"eV": -0.12, "percent_on_the_guest": 0}, "lowest_empty_orbital": {"eV": 1.83, "percent_on_the_guest": 2}}, "+1": {"nearest_atoms_Å": {"Se": [2.89, 3.01, 3.04, 3.07, 3.08, 3.15, 3.16, 3.49], "As": [3.23]}, "guest_off_its_site_Å": 1.23, "largest_move_of_a_host_atom_Å": 0.87, "the_cell's_moment_μB": 0, "highest_filled_orbital": {"eV": -0.01, "percent_on_the_guest": 2}, "lowest_empty_orbital": {"eV": 2.09, "percent_on_the_guest": 1}}, "-1": {"nearest_atoms_Å": {"Se": [2.84, 2.88, 2.89, 2.99, 3.25, 3.37, 3.49], "As": [3.35]}, "guest_off_its_site_Å": 0.65, "the_cell's_moment_μB": 0, "highest_filled_orbital": {"eV": 0.22, "percent_on_the_guest": 2}, "lowest_empty_orbital": {"eV": 2.17, "percent_on_the_guest": 1}}}}, "DD-RSH-CAM": {"moments_and_shares": "Hirshfeld's and Voronoi's, in our DFT code", "nearest_atoms_of_the_replaced_atom_Å": {"Se": [2.4, 2.41, 2.43]}, "by_charge": {"+3": {"nearest_atoms_Å": {"Se": [2.92, 2.96, 3.06, 3.07, 3.16, 3.16, 3.18], "As": [3.48]}, "guest_off_its_site_Å": 1.49, "largest_move_of_a_host_atom_Å": 0.96, "the_cell's_moment_μB": 0, "highest_filled_orbital": {"eV": -0.12, "percent_on_the_guest": 0}, "lowest_empty_orbital": {"eV": 1.96, "percent_on_the_guest": 2}}, "+1": {"nearest_atoms_Å": {"Se": [2.89, 3.01, 3.05, 3.07, 3.07, 3.15, 3.17, 3.49], "As": [3.23]}, "guest_off_its_site_Å": 1.23, "largest_move_of_a_host_atom_Å": 0.87, "the_cell's_moment_μB": 0, "highest_filled_orbital": {"eV": -0.01, "percent_on_the_guest": 2}, "lowest_empty_orbital": {"eV": 2.22, "percent_on_the_guest": 1}}, "-1": {"nearest_atoms_Å": {"Se": [2.85, 2.88, 2.89, 2.99, 3.25, 3.36, 3.49], "As": [3.35]}, "guest_off_its_site_Å": 0.66, "the_cell's_moment_μB": 0, "highest_filled_orbital": {"percent_on_the_guest": 2}, "lowest_empty_orbital": {"eV": 2.3, "percent_on_the_guest": 1}}}}}, "structure": {"host": {"relaxed_in": "r²SCAN+rVV10", "relaxed_by": "our DFT code", "cell": {"a": 4.322, "b": 9.996, "c": 12.807, "beta": 109.2}, "sites": [["As", "4e", 0.108, 0.1757, 0.4892], ["As", "4e", 0.3747, 0.1973, 0.7645], ["Se", "4e", 0.1281, 0.6193, 0.5974], ["Se", "4e", 0.3178, 0.0911, 0.3468], ["Se", "4e", 0.4401, 0.702, 0.3782]], "starting_structure": "a measured one from the Crystallography Open Database"}, "defect_in_r²SCAN+rVV10": {"supercell_vectors_Å": [[0.0, 9.996, 0.0], [0.104, 0.0, 12.094], [12.967, 0.0, 0.006]], "the_16_nearest_atoms_from_the_guest_by_charge_Å": {"+3": [["Se", -1.93, -1.79, -1.26], ["Se", -2.09, 0.35, 2.05], ["Se", 2.13, 1.17, 1.8], ["Se", 0.56, 2.81, 1.18], ["Se", 2.53, -1.55, -1.06], ["Se", -2.0, 2.06, -1.35], ["Se", 0.45, -2.71, 1.6], ["As", 0.99, 1.15, -3.11], ["As", -3.61, 1.2, 0.31], ["As", -0.25, -2.67, -2.86], ["As", -1.21, 2.44, 2.94], ["As", 1.98, -3.68, -0.06], ["Se", 2.75, 2.54, -2.05], ["As", -2.46, -3.84, -0.07], ["As", -3.42, 0.92, -3.05], ["Se", 0.12, 1.28, 4.59]], "+1": [["Se", 2.0, 1.65, -1.38], ["Se", -1.98, -1.98, -1.11], ["Se", 1.79, 1.02, 2.22], ["Se", -2.23, 0.14, 2.09], ["Se", 0.27, 2.69, 1.52], ["Se", 2.32, -1.91, -0.88], ["Se", -2.21, 1.89, -1.3], ["As", 0.71, 0.69, -3.08], ["Se", 0.33, -2.99, 1.69], ["As", -3.76, 1.02, 0.39], ["As", -0.36, -2.92, -2.74], ["As", -1.52, 2.19, 3.18], ["As", 1.81, -4.08, 0.05], ["As", -2.57, -4.04, 0.04], ["As", -3.74, 0.75, -2.92], ["Se", -0.04, 2.77, -4.0]], "-1": [["Se", 2.22, -0.43, 1.76], ["Se", 1.95, 1.36, -1.69], ["Se", -0.03, 2.65, 1.23], ["Se", -2.35, -0.19, 1.84], ["Se", -2.4, 1.53, -1.55], ["Se", -2.02, -2.29, -1.26], ["As", 0.61, 0.26, -3.26], ["Se", 2.19, -2.42, -1.15], ["As", -1.55, 1.91, 2.85], ["Se", 0.19, -3.47, 1.51], ["As", -3.92, 0.6, 0.14], ["As", 2.57, 1.63, 2.77], ["As", -0.5, -3.26, -2.95], ["Se", -0.23, 0.56, 4.45], ["As", 4.7, 0.5, 0.15], ["As", 1.59, -4.56, -0.17]]}}}, "notes": {"on all the methods": ["Charges from +3 to −1 were calculated, in a supercell of 60 atoms whose images lie 10.0 Å apart. There, at one mean-value k-point, away from Γ, VASP relaxed 86 defect structures with PBEsol, and then, with r²SCAN+rVV10, the best at each charge that the defect held. A relaxation stops, often at its first step in the second functional, once it is predicted to gain under 4 meV more in the first or 8 meV in the second (16 after its first step), and that gain is counted. One that runs out of steps may have up to 50 meV left. The size correction (after Kumagai and Oba) uses a static permittivity of 7.4 to 14.9 by axis. Of the structures in PBEsol, 52 began from random distortions on the reported site, at charges of +3, +2, +1, 0 and −1, and eight of these came to no usable end. Where PBEsol left other forms near the best there, the lowest few were relaxed in r²SCAN+rVV10 too. Last, three in PBEsol began from the best structure of a nearby charge. That stage found no clearly lower state that is counted. Each of two sites of As had its own search through the charges. The numbers here are for the site As2, on which the defect costs least in r²SCAN+rVV10, to within 0.05 eV, at a charge of +1.", "The levels on the other site are only for information, and are from r²SCAN+rVV10's energies in the first supercell, counted from HSE06's valence-band top. On As1 it costs 0.04 eV less in mid-gap, and has (+1/−1) at 0.70 eV.", "This Ca has no valence electron left to give once the defect's charge is −1, so at +1 and +3 the further holes are on the host's atoms.", "Only the nearest neighbours are listed, so longer bonds may be left out.", "An element's sites are numbered in the order in which the structure lists them.", "Every value leaves out spin–orbit coupling, which in r²SCAN+rVV10 hardly changes the host's gap.", "The host was relaxed with its symmetry kept. On a coarser k-mesh that both codes took, VASP's gap with the supercell's PAW files differs from our DFT code's in HSE06 by −0.006 eV (−0.3%), and in DD-RSH-CAM by +0.011 eV (+0.5%).", "DD-RSH-CAM's share of exact exchange comes from the electronic permittivity in r²SCAN, and wasn't made self-consistent. Fitted to the screening in the random-phase approximation on r²SCAN's bands, its inverse range is 1.20 Å⁻¹.", "The search can still miss a lower structure. In 91 settled defects of a random sample, twelve further random starting structures at each charge that they held lowered the least energy at some Fermi level by over 0.1 eV in 11, in r²SCAN's first supercell. The median of those falls was 0.4 eV (17% of the gap), and the largest 1.9 eV. Counting unstable charges too, 27 of 424 states fell by over 0.1 eV. This record's values include no such further random structures.", "To scale any error here, 0.1 eV is 5% of this crystal's gap in HSE06. The tests and other runs of ours that the methods' notes cite mostly used earlier builds of the programs."], "on r²SCAN+rVV10": ["Aligned by the mean electrostatic potential, HSE06's valence-band top lies 0.25 eV below r²SCAN+rVV10's, and its conduction-band bottom 0.26 eV above r²SCAN+rVV10's, whose gap is 1.48 eV with the supercell's settings. Unless it is said below, a deep level stays put while those edges move, so its depth changes by that edge's shift.", "With r²SCAN+rVV10, VASP also relaxed the states that are stable or nearly so in a larger supercell, of 120 atoms whose images lie 15.7 Å apart, and corrected them likewise. That changed their energies by +0.07 eV at +3, +0.04 eV at +1, +0.01 eV at 0, +0.03 eV at 0 with the hole trapped and −0.02 eV at −1. In that cell they and the perfect crystal were last relaxed with four k-points in place of one, which by itself changed their energies by up to 0.04 eV, except that a state with a trapped or a widely spread carrier kept one, and takes that change from a state without it. The results include those changes, while the structures and the relaxation that follows a capture are the first cell's. Any other charge takes the change of the nearest one that was repeated without a trapped carrier. Counting from the valence-band top, the first cell alone gave (+3/+1) unsettled at 0.07 eV; (+1/−1) at 0.79 eV.", "The level (+3/+1) is where those two charges cross, but the charge +2 may be stable between them, since no state was found that holds its electron, but with a calculated band mass of 0.71 free-electron masses that would be bound too tightly for a hydrogen-like model. The charge of +1 may not be stable at all, since the state at a charge of +2 may lie lower. The level (+1/−1) takes more than one electron at once (negative U), and there the charge 0 lies 0.20 eV higher with its hole self-trapped (and its self-interaction taken out).", "At a charge of −1, it has 7 Se at 2.86 to 3.46 Å and 1 As at 3.32 Å, where As had 4 Se at 2.41 to 3.66 Å and 1 As at 3.34 Å, and lies 0.7 Å off the site. At a charge of +1, it has 8 Se at 2.93 to 3.45 Å and 1 As at 3.23 Å, where As had 3 Se at 2.41 to 2.44 Å and 1 As at 3.34 Å, and lies 1.2 Å off the site, and one Se atom has moved 0.9 Å off its site, and two Se have formed a bond of 2.36 Å. At a charge of +3, it has 7 Se at 2.92 to 3.18 Å and 1 As at 3.46 Å, where As had 3 Se at 2.41 to 2.44 Å and 1 As at 3.34 Å (of which 1 Se is now 4.27 Å away), and lies 1.5 Å off the site, and 3 Se atoms have moved 0.7 to 0.9 Å off their sites, and two Se have formed a bond of 2.36 Å.", "The following capture's numbers are only for information, and aren't settled, since one of its two states is never stable. At a charge of 0 the defect can capture an electron from the conduction-band bottom, which frees 1.44 eV. The atoms then move, by 4.5 amu^½ Å in mass-weighted distance, and give 0.21 eV to phonons, so the emission peaks at 1.23 eV. Of that relaxation, 0.04 eV is the correction for the cell's size, mostly for the ions' polarisation beyond it. The motion and its forces are only those within the cell. By the forces that set off that motion, the phonons' mean energy is 20 meV, and so the Huang–Rhys factor is 11. That makes the band 0.15 eV wide at half its height in the cold, and 0.25 eV at 300 K. The two states' parabolas cross 1.8 eV up, which is the classical barrier to capture without light. Any error in HSE06's gap passes into these energies. This capture is at the level (0/−1), 0.56 eV above the valence-band top and 1.44 eV below the conduction-band bottom. That isn't among the levels above, since the state at a charge of 0 misses being stable by 0.20 eV where it comes nearest. In that state the hole traps itself. It is shared by two Se, which close from 3.89 to 3.59 Å and hold 41% and 19% of its orbital.", "These further numbers aren't settled. A state at a charge of +2 isn't counted, since this method can't put a further, loosely held hole on the same footing as the trapped first one. If it is counted, then by r²SCAN+rVV10's own states, at +3, +2, +1, 0 and −1, without the trapped one, the metastable (+3/+2) lies 0.47 eV above the valence-band top. A carrier in a wide orbital is counted from its band edge there, and moves with it from r²SCAN to HSE06. The energy of so spread a hole depends on the cell. At its one k-point, the perfect crystal's highest filled level lies 0.15 eV below the valence-band top.", "With the Fermi level at the valence-band top, the formation energy is 1.70 eV at a charge of 0. By these runs that charge is never stable.", "The level (+3/+1) lies inside r²SCAN's own valence band, and would leave the gap if it moved with that edge to HSE06's. The level (+3/+1) lies so near the valence-band top that the charge +3 may not be stable.", "The chemical potentials rest on energies at 0 K in r²SCAN+rVV10, by our DFT code, of the elements, the host and any competing phases, each relaxed within its symmetry and searched for lower magnetic states in small cells. Those phases were picked from lists of known and predicted crystals by earlier calculations and learned potentials' estimates, so one may have been missed. Unmeasured cells that seem to be only the host with a little of the guest weren't counted."], "on HSE06": ["Our DFT code then relaxed the perfect cell and six of the defect's structures in HSE06, on the same lattice but without dispersion forces. The perfect cell's atoms moved by up to 0.03 Å, which gained 0.11 eV, and the defect's structures were given the same moves beforehand. The valence-band top and the gap of 2.04 eV are HSE06's by our DFT code for the crystal's own cell, whose atoms were relaxed likewise, but on a k-mesh and with its symmetry kept. That widened the gap by 0.04 eV.", "At each structure's end our DFT code searched for a lower electronic state, with the net spin free. The atoms were held in that search, so it can miss a state that is lower only once they have moved. For the states that count it found none more than 0.03 eV lower.", "With r²SCAN+rVV10, VASP also relaxed the states that are stable or nearly so in a larger supercell, of 120 atoms whose images lie 15.7 Å apart, and corrected them likewise. That changed their energies by +0.07 eV at +3, +0.04 eV at +1, +0.03 eV at 0 and −0.02 eV at −1. In that cell they and the perfect crystal were last relaxed with four k-points in place of one, which by itself changed their energies by up to 0.04 eV, except that a state with a trapped or a widely spread carrier kept one, and takes that change from a state without it. HSE06 wasn't run in that cell, and its energies at those charges are given the same changes. Any other charge takes the change of the nearest one that was repeated without a trapped carrier. Where its own hole is spread and not trapped, that state takes the change of the one without it.", "As the Fermi level rises through the gap, the defect's charge goes from +3 to +1, then −1. (+3/+1) lies 0.11 eV above the valence-band top and 1.93 eV below the conduction-band bottom. It takes more than one electron at once (negative U), and there the charge +2 lies 0.30 eV higher. (+1/−1) lies 0.91 eV above the valence-band top and 1.13 eV below the conduction-band bottom. It takes more than one electron at once (negative U), and there the charge 0 lies 0.38 eV higher.", "Counting from the valence-band top, the study from r²SCAN+rVV10's energies, in HSE06's gap of 2.00 eV on r²SCAN's structure, has (+3/+1) unsettled at 0.05 eV; (+1/−1) at 0.76 eV.", "At a charge of −1, it has 6 Se at 2.84 to 3.37 Å and 1 As at 3.35 Å, where As had 3 Se at 2.40 to 2.43 Å and 1 As at 3.35 Å, and lies 0.7 Å off the site. At a charge of +1, it has 8 Se at 2.89 to 3.49 Å and 1 As at 3.23 Å, where As had 3 Se at 2.40 to 2.43 Å and 1 As at 3.35 Å, and lies 1.2 Å off the site, and one Se atom has moved 0.9 Å off its site, and two Se have formed a bond of 2.34 Å. At a charge of +3, it has 7 Se at 2.91 to 3.18 Å and 1 As at 3.49 Å, where As had 3 Se at 2.40 to 2.43 Å and 1 As at 3.35 Å (of which 1 Se is now 4.32 Å away), and lies 1.5 Å off the site, and one Se atom has moved 1.0 Å away from the defect's site, and two Se have formed a bond of 2.34 Å.", "The defect's own relaxation in HSE06 gained 0.04 eV at +3, 0.03 eV at +2, 0.02 eV at +1, 0.01 eV at 0 and 0.02 eV at −1.", "The following capture's numbers are only for information, and aren't settled, since one of its two states isn't counted as stable. At a charge of 0 the defect can capture an electron from the conduction-band bottom, which frees 1.51 eV. The atoms then move, by 4.8 amu^½ Å in mass-weighted distance, and give 0.25 eV to phonons, so the emission peaks at 1.25 eV. Of that relaxation, 0.04 eV is the correction for the cell's size, mostly for the ions' polarisation beyond it. The motion and its forces are only those within the cell. By the forces that set off that motion, the phonons' mean energy is 21 meV, and so the Huang–Rhys factor is 12. That makes the band 0.17 eV wide at half its height in the cold, and 0.28 eV at 300 K. The two states' parabolas cross 1.6 eV up, which is the classical barrier to capture without light. Any error in HSE06's gap passes into these energies. This capture is at the level (0/−1), 0.53 eV above the valence-band top and 1.51 eV below the conduction-band bottom. That isn't among the levels above, since the state at a charge of 0 misses being stable by 0.38 eV where it comes nearest. In that state, with one unpaired electron and 68% of the atoms' spin on two Se, it has 7 Se at 2.91 to 3.53 Å and 1 As at 3.33 Å, where As had 4 Se at 2.40 to 3.67 Å and 1 As at 3.35 Å, and lies 0.9 Å off the site.", "That near the valence-band top, and at so high a charge, (+3/+1) may not lie in the gap at all, given the error of the correction for the cell's size."], "on DD-RSH-CAM": ["Our DFT code then relaxed the perfect cell and six of the defect's structures in DD-RSH-CAM, on the same lattice but without dispersion forces. The perfect cell's atoms moved by up to 0.03 Å, which gained 0.12 eV, and the defect's structures were given the same moves beforehand. The valence-band top and the gap of 2.16 eV are DD-RSH-CAM's by our DFT code for the crystal's own cell, whose atoms were relaxed likewise, but on a k-mesh and with its symmetry kept. That widened the gap by 0.04 eV. DD-RSH-CAM's share of exact exchange falls from 100% at short range to 11% at long range, which is the inverse of the crystal's electronic permittivity, and is half way between at 0.4 Å.", "At each structure's end our DFT code searched for a lower electronic state, with the net spin free. The atoms were held in that search, so it can miss a state that is lower only once they have moved. For the states that count it found none more than 0.03 eV lower.", "With r²SCAN+rVV10, VASP also relaxed the states that are stable or nearly so in a larger supercell, of 120 atoms whose images lie 15.7 Å apart, and corrected them likewise. That changed their energies by +0.07 eV at +3, +0.04 eV at +1, +0.03 eV at 0 and −0.02 eV at −1. In that cell they and the perfect crystal were last relaxed with four k-points in place of one, which by itself changed their energies by up to 0.04 eV, except that a state with a trapped or a widely spread carrier kept one, and takes that change from a state without it. DD-RSH-CAM wasn't run in that cell, and its energies at those charges are given the same changes. Any other charge takes the change of the nearest one that was repeated without a trapped carrier. Where its own hole is spread and not trapped, that state takes the change of the one without it.", "As the Fermi level rises through the gap, the defect's charge goes from +3 to +1, then −1. (+3/+1) lies 0.18 eV above the valence-band top and 1.98 eV below the conduction-band bottom. It takes more than one electron at once (negative U), and there the charge +2 lies 0.28 eV higher. (+1/−1) lies 0.97 eV above the valence-band top and 1.19 eV below the conduction-band bottom. It takes more than one electron at once (negative U), and there the charge 0 lies 0.36 eV higher.", "Counting from the valence-band top, the study from r²SCAN+rVV10's energies, in HSE06's gap of 2.0 eV, has (+3/+1) unsettled at 0.05 eV; (+1/−1) at 0.76 eV. That puts (+1/−1) 1.24 eV below HSE06's conduction-band bottom.", "At a charge of −1, it has 6 Se at 2.85 to 3.36 Å and 1 As at 3.35 Å, where As had 3 Se at 2.39 to 2.43 Å and 1 As at 3.35 Å, and lies 0.7 Å off the site. At a charge of +1, it has 8 Se at 2.89 to 3.49 Å and 1 As at 3.23 Å, where As had 3 Se at 2.39 to 2.43 Å and 1 As at 3.35 Å, and lies 1.2 Å off the site, and one Se atom has moved 0.9 Å off its site, and two Se have formed a bond of 2.34 Å. At a charge of +3, it has 7 Se at 2.92 to 3.18 Å and 1 As at 3.48 Å, where As had 3 Se at 2.39 to 2.43 Å and 1 As at 3.35 Å (of which 1 Se is now 4.32 Å away), and lies 1.5 Å off the site, and one Se atom has moved 1.0 Å away from the defect's site, and two Se have formed a bond of 2.34 Å.", "The defect's own relaxation in DD-RSH-CAM gained 0.04 eV at +3, 0.03 eV at +2, 0.02 eV at +1, 0.01 eV at 0 and 0.02 eV at −1.", "The following capture's numbers are only for information, and aren't settled, since one of its two states isn't counted as stable. At a charge of 0 the defect can capture an electron from the conduction-band bottom, which frees 1.55 eV. The atoms then move, by 4.8 amu^½ Å in mass-weighted distance, and give 0.25 eV to phonons, so the emission peaks at 1.30 eV. Of that relaxation, 0.04 eV is the correction for the cell's size, mostly for the ions' polarisation beyond it. The motion and its forces are only those within the cell. By the forces that set off that motion, the phonons' mean energy is 21 meV, and so the Huang–Rhys factor is 12. That makes the band 0.17 eV wide at half its height in the cold, and 0.27 eV at 300 K. The two states' parabolas cross 1.7 eV up, which is the classical barrier to capture without light. Any error in DD-RSH-CAM's gap passes into these energies. This capture is at the level (0/−1), 0.61 eV above the valence-band top and 1.55 eV below the conduction-band bottom. That isn't among the levels above, since the state at a charge of 0 misses being stable by 0.36 eV where it comes nearest. In that state, with one unpaired electron and 68% of the atoms' spin on two Se, it has 7 Se at 2.91 to 3.52 Å and 1 As at 3.33 Å, where As had 4 Se at 2.39 to 3.67 Å and 1 As at 3.35 Å, and lies 0.9 Å off the site.", "That near the valence-band top, and at so high a charge, (+3/+1) may not lie in the gap at all, given the error of the correction for the cell's size."]}, "run_times": ["HSE06 single point, with a search for lower states, in our DFT code, 2 runs (60 atoms): 222 to 395 s each on 8 vCPUs (AMD EPYC, Intel Xeon).", "HSE06 relaxation, with a search for lower states, in our DFT code (60 atoms): 16 s on one H200.", "HSE06 band edges of the host in our DFT code (20 atoms): 18 s on 16 vCPUs (AMD EPYC).", "HSE06 relaxation of the host's own cell in our DFT code (20 atoms): 133 s on 8 vCPUs (Intel Xeon).", "HSE06 band edges of the host in our DFT code (20 atoms): 52 s on 8 vCPUs (AMD EPYC).", "HSE06 relaxation, with a search for lower states, in our DFT code, 6 runs (60 atoms): 326 to 1,067 s each on 8 vCPUs (AMD EPYC, Intel Xeon).", "DD-RSH-CAM single point, with a search for lower states, in our DFT code, 2 runs (60 atoms): 233 to 384 s each on 8 vCPUs (AMD EPYC).", "DD-RSH-CAM relaxation, with a search for lower states, in our DFT code, 7 runs (60 atoms): 313 to 2,553 s each on 8 vCPUs (AMD EPYC, Intel Xeon).", "DD-RSH-CAM band edges of the host in our DFT code (20 atoms): 24 s on 16 vCPUs (AMD EPYC).", "DD-RSH-CAM relaxation of the host's own cell in our DFT code (20 atoms): 84 s on 8 vCPUs (AMD EPYC).", "DD-RSH-CAM band edges of the host in our DFT code (20 atoms): 127 s on 8 vCPUs (Intel Xeon).", "HSE06 single point of a reference in our DFT code, 2 runs (1 to 2 atoms): 12 to 28 s each on 8 vCPUs (AMD EPYC).", "r²SCAN+rVV10 single point, with a search for lower states, in our DFT code, 4 runs (60 atoms): 57 to 123 s each on 8 vCPUs (AMD EPYC, Intel Xeon).", "r²SCAN+rVV10 single point of a reference in our DFT code, 2 runs (1 to 2 atoms): 4 to 7 s each on 8 vCPUs (AMD EPYC, Intel Xeon)."]}